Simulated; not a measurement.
{"formula": "FeTi2O5", "space_group": "Cmcm", "property": "electric field gradients and quadrupole couplings", "method": {"name": "r²SCAN+U (U = 2.5 eV on Fe and 1.4 eV on Ti)", "program": "dft", "known_error": "In our tests on 74 crystals, none a known magnet or with a U, 83 quadrupole couplings lay typically 10% from the measured ones, but small ones can be far off, and in four salts with nearly degenerate d orbitals Fe's Mössbauer splittings were mostly 1.6 to 3 times too large."}, "notes": ["The gradients are for atoms at rest. Vzz is the tensor's principal value of largest size. A coupling is the size of eQVzz/h, for the isotope's tabulated quadrupole moment Q (Stone, IAEA, INDC(NDS)-0833, 2021). A site's number counts its element's sites in the structure's order.", "The gradients are those of the magnetic state, whose order, uneven filling of the orbitals or slight distortion can give a site a gradient or an asymmetry that the structure's symmetry forbids. Where it makes a site's atoms differ, the largest is given. An NQR line leaves out the hyperfine field of that order, which would split it.", "The remaining notes are on the crystal's structure and ground state.", "In our tests on oxides, the gap in r²SCAN with a U missed measured ones by 0.5 eV on average, and was about as often too wide as too narrow.", "r²SCAN+U can choose the wrong magnetic order, or give one to a crystal that really has none."], "caution": "The crystal's structure or ground state is in some doubt; see the notes after the results.", "structure": {"cell": {"a": 3.739, "b": 9.825, "c": 10.13}, "sites": [["Fe", "4c", 0, 0.1917, 0.25], ["Ti", "8f", 0, 0.1338, 0.5666], ["O", "4c", 0, 0.7939, 0.25], ["O", "8f", 0, 0.0455, 0.1116], ["O", "8f", 0, 0.3137, 0.0583]], "relaxed_in": "r²SCAN+U (U = 2.5 eV on Fe and 1.4 eV on Ti)", "starting_structure": "a calculated one from the Materials Project"}, "values": {"sites": {"Fe": {"Vzz_1e21_V_per_m2": 18.5, "asymmetry": 0.2}, "Ti": {"Vzz_1e21_V_per_m2": 1.23, "asymmetry": 0.71, "Vzz_axis": "along c", "isotope": "49Ti", "quadrupole_coupling_size_MHz": 7.33, "highest_NQR_line_MHz": 1.49}, "O1": {"Vzz_1e21_V_per_m2": -0.13, "asymmetry": 0.05, "isotope": "17O", "quadrupole_coupling_size_MHz": 0.081, "highest_NQR_line_MHz": 0.024}, "O2": {"Vzz_1e21_V_per_m2": 1.91, "asymmetry": 0.12, "isotope": "17O", "quadrupole_coupling_size_MHz": 1.18, "highest_NQR_line_MHz": 0.353}, "O3": {"Vzz_1e21_V_per_m2": 1.94, "asymmetry": 0.28, "isotope": "17O", "quadrupole_coupling_size_MHz": 1.2, "highest_NQR_line_MHz": 0.355}}}, "ground_state": {"method": "r²SCAN+U", "program": "dft", "energy_above_hull_meV_per_atom": 2, "magnetic_order": "antiferromagnetic"}, "notes_on_the_results": {"notes": ["The remaining notes are on the crystal's structure and ground state.", "The electrons with a U may settle in several states, and this is the lowest that a search found in this cell."]}, "run_times": {"this_property": ["r²SCAN+U single point with electric field gradients (32 atoms, 96 k-points, spin-polarised): 20 s on 16 vCPUs (AMD EPYC)."]}}